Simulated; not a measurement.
{"formula": "Li2HgSnF8", "space_group": "Cmmm", "property": "band gap", "method": {"name": "HSE06, without phonons or spin–orbit coupling, but for the values that name the coupling", "program": "dft"}, "notes": ["The change that spin–orbit coupling makes to the gap is from HSE06 made self-consistent with it.", "Coordinates of k are in the reciprocal axes of the conventional cell."], "values": {"band_gap_eV": 4.8, "gap_type": "indirect", "valence_top_at": "zone-boundary point k = (0.5, 0.5, 0.5)", "conduction_bottom_at": "Γ", "least_direct_gap_eV": 5.45, "least_direct_gap_at": "Γ", "band_gap_with_spin_orbit_eV": 4.72, "least_direct_gap_with_spin_orbit_eV": 5.29}, "structure": {"cell": {"a": 6.549, "b": 6.645, "c": 7.042}, "sites": [["Li", "4k", 0, 0, 0.2414], ["Hg", "2b", 0.5, 0, 0], ["Sn", "2c", 0.5, 0, 0.5], ["F", "4i", 0, 0.1887, 0], ["F", "4j", 0, 0.2066, 0.5], ["F", "8o", 0.2915, 0, 0.2945]], "relaxed_in": "r²SCAN", "starting_structure": "a calculated one from the Alexandria database"}, "ground_state": {"method": "r²SCAN", "program": "dft", "energy_above_hull_meV_per_atom": 55, "band_gap_eV": 3.5, "band_gap_with_spin_orbit_eV": 3.4, "magnetic_order": "none"}, "notes_on_the_results": {"on_the_method": {"known_error": "In our tests on ten ionic halides to which it gave 4 to 6 eV, HSE06 was 1.1 to 2.6 eV narrower than the measured band gap."}}, "run_times": {"this_property": ["HSE06 single point with band energies, 2 runs (12 atoms, 32 k-points, bands at 1 k-point): 6 to 12 s each on 16 vCPUs.", "HSE06+SOC single point with band energies (12 atoms, 32 k-points, bands at 1 k-point): 52 s on 16 vCPUs (Intel Xeon).", "Together these used 19 vCPU-minutes."]}}